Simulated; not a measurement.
{"formula": "MgF2", "space_group": "P4_2/mnm", "property": "point defect", "of": {"defect": "interstitial H"}, "method": {"name": "r²SCAN supercell at one k-point, searched from several starting structures in PBEsol, corrected for its size, and set against HSE06's band edges", "program": "VASP 6.6.1, with our DFT code for the band edges and the permittivity, and pydefect 0.10.1 for the correction", "known_error": "Hydrogen's levels were 0.07 eV from measured ones on average in eight semiconductors, though in wide gaps it came out deep where a shallow state is also seen; formation energies were 0.5 eV off for Schottky and Frenkel pairs, nearly all in halides, and a like calculation of neutral oxygen vacancies was 0.8 eV off."}, "notes": ["Charges from +1 to −1 were calculated, in a supercell of 78 atoms whose images lie 9.7 Å apart. There, at one mean-value k-point, away from Γ, VASP relaxed eleven defect structures with PBEsol, and then, with r²SCAN, the best at each charge that the defect held. A relaxation stops, often at its first step in the second functional, once it is predicted to gain under 4 meV more in the first or 8 meV in the second, and that gain is counted. One that runs out of steps may have up to 50 meV left. The size correction (after Kumagai and Oba) uses a static permittivity of 4.6 to 5.4 by axis.", "The remaining notes are on the crystal's structure and ground state.", "The gap of a halide in r²SCAN is typically 25 to 35% too narrow, by our tests."], "caution": "Some of these results are doubtful; see the notes after them.", "values": {"host_band_gap_eV": 9.47, "stable_charges": [1, -1], "further_charges_may_be_stable": true, "transition_levels": [{"charges": "+1/-1", "above_valence_band_eV": 6.66, "below_conduction_band_eV": 2.81}], "formation_energy_with_fermi_level_at_valence_band_top_eV": {"+1": -2.82, "0": 3.85, "-1": 10.5}, "formation_energy_with_fermi_level_in_mid_gap_eV": 1.92, "growth_for_these_energies": {"favours_the_defect": "most", "chemical_potentials_from_elements_at_0_K_eV": {"H": -0.71}, "in_equilibrium_with": ["H₂ gas at 1000 K and 1 bar"]}, "capture_of_a_carrier": {"charge_before": -1, "captures": "hole", "zero_phonon_line_eV": 6.65, "relaxation_energy_eV": 2.99, "mean_phonon_energy_meV": 49, "huang_rhys_factor": 60.8, "classical_barrier_to_nonradiative_capture_eV": 1.12, "emission_peak_if_radiative_eV": 3.66, "emission_width_at_300_K_eV": 1.05}}, "structure": {"cell": {"a": 4.622, "c": 3.046}, "sites": [["Mg", "2a", 0, 0, 0], ["F", "4f", 0.303, 0.303, 0]], "relaxed_in": "r²SCAN", "starting_structure": "a calculated one from the Materials Project"}, "ground_state": {"method": "r²SCAN", "program": "our DFT code", "energy_above_hull_meV_per_atom": 0, "magnetic_order": "none"}, "notes_on_the_results": {"notes": ["Aligned by the mean electrostatic potential, HSE06's valence-band top lies 1.12 eV below r²SCAN's, and its conduction-band bottom 0.31 eV above r²SCAN's, whose gap is 8.04 eV with the supercell's settings. Unless it is said below, a deep level stays put while those edges move, so its depth changes by that edge's shift.", "The level (+1/−1) takes more than one electron at once, but there the charge 0 lies 0.01 eV higher, so near that a negative U isn't shown.", "At a charge of +1, it has 2 F at 1.15 to 1.20 Å. At a charge of −1, it has 3 Mg at 2.00 to 2.21 Å and 4 F at 2.12 to 2.40 Å, and one F atom has moved 0.8 Å away from it.", "At a charge of −1 the defect can capture a hole from the valence-band top, which frees 6.65 eV. The atoms then move, by 4.1 amu^½ Å in mass-weighted distance, and give 2.99 eV to phonons, so the emission peaks at 3.66 eV. Of that relaxation, 0.67 eV is the correction for the cell's size, mostly for the ions' polarisation beyond it. The motion and its forces are only those within the cell. By the forces that set off that motion, the phonons' mean energy is 49 meV, and so the Huang–Rhys factor is 61. That makes the band 0.90 eV wide at half its height in the cold, and 1.05 eV at 300 K. The two states' parabolas cross 1.1 eV up, which is the classical barrier to capture without light. Any error in HSE06's gap passes into these energies. This capture is at the level (0/−1), 6.65 eV above the valence-band top and 2.82 eV below the conduction-band bottom. That isn't among the levels above, since the state at a charge of 0 misses being stable by 0.01 eV where it comes nearest. In that state, with one unpaired electron and 65% of the atoms' spin on one H, it has 6 F at 1.93 to 2.31 Å and 2 Mg at 2.34 Å. Stiff modes rule the phonons' mean energy, so the Huang–Rhys factor is a lower bound. The hole is taken from its band's edge, though by this method it first traps itself in this crystal, by 1.42 eV, which would lower the zero-phonon line by as much. In our tests in GaN, this method's emission peaks were 0.15 to 0.9 eV too low.", "H₂ is taken as no richer than at 1000 K and 1 bar, and all else is at 0 K. Steam and hydrogen's other gaseous compounds are counted only as solids at 0 K, so in a crystal that hydrogen reduces easily the true formation energy is higher. With the Fermi level less than 2.82 eV above the valence-band top its energy is below zero, so it would form until it had pushed the Fermi level back.", "Only the nearest neighbours are listed, so longer bonds may be left out. HSE06 often makes so wide a gap too narrow, by a few tenths of an eV or, in the widest, by over 2 eV, so levels may lie further from one edge or both than is given, and one just inside the true gap may be missed. The edges' error also passes into the formation energies of charged states, and of those with a shallow or localised carrier.", "The remaining notes are on the crystal's structure and ground state.", "The crystal's relaxation began in space group Pnnm with 6 atoms in the primitive cell, and ended within 0.03 Å of the higher symmetry of space group P4_2/mnm."]}, "run_times": {"this_property": ["Our DFT code, r²SCAN single point (6 atoms, 128 k-points): 4 s on 4 vCPUs (AMD EPYC).", "Our DFT code, HSE06 single point with band energies (6 atoms, 108 k-points, bands at 2 k-points): 10 s on 16 vCPUs (AMD EPYC).", "Our DFT code, r²SCAN single point with band energies (6 atoms, 490 k-points, bands at 4 k-points): 8 s on 4 vCPUs (AMD EPYC).", "Our DFT code, r²SCAN DFPT Γ-point phonons, permittivity and Born charges with their ground state (6 atoms, 128 k-points, further k-points of its own for the field's response): 13 s on 4 vCPUs (AMD EPYC).", "pydefect, finite-size charge corrections, 12 runs: 2 to 3 s each on 4 vCPUs (AMD EPYC), summing to 32 s.", "Its runs, timed or not, include those on the perfect crystal, and any on an element, but not those behind its hull of competing phases."]}}